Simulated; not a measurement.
{"formula": "Ca2YFe3Sn2O12", "space_group": "P1", "property": "electric field gradients and quadrupole couplings", "method": {"name": "r²SCAN+U (U = 2.5 eV on Fe)", "program": "dft", "known_error": "In our tests on 74 crystals, none a known magnet or with a U, 83 quadrupole couplings lay typically 10% from the measured ones, but small ones can be far off, and in four salts with nearly degenerate d orbitals Fe's Mössbauer splittings were mostly 1.6 to 3 times too large."}, "notes": ["The gradients are for atoms at rest. Vzz is the tensor's principal value of largest size. A coupling is the size of eQVzz/h, for the isotope's tabulated quadrupole moment Q (Stone, IAEA, INDC(NDS)-0833, 2021). A site's number counts its element's sites in the structure's order.", "Spin–orbit coupling is left out, which can move the gradients at and beside Sn. In our tests it moved some heavy elements' by next to nothing, and Bi's in Bi₂Se₃ by over half.", "The gradients are those of the magnetic state, whose order, uneven filling of the orbitals or slight distortion can give a site a gradient or an asymmetry that the structure's symmetry forbids. Where it makes a site's atoms differ, the largest is given. An NQR line leaves out the hyperfine field of that order, which would split it.", "The remaining notes are on the crystal's structure and ground state.", "In our tests on oxides, the gap in r²SCAN with a U missed measured ones by 0.5 eV on average, and was about as often too wide as too narrow.", "r²SCAN+U can choose the wrong magnetic order, or give one to a crystal that really has none."], "caution": "Some of these results are doubtful; see the notes after them.", "structure": {"cell": {"a": 10.925, "b": 10.957, "c": 10.96, "alpha": 109.55, "beta": 109.46, "gamma": 109.29}, "sites": [["Ca", "1a", 0, 0, 0], ["Ca", "1a", -0.002, 0.8758, 0.6189], ["Ca", "1a", 0.1211, 0.5065, 0.8696], ["Ca", "1a", 0.2463, 0.7541, 0.4966], ["Ca", "1a", 0.2483, 0.3784, 0.3708], ["Ca", "1a", 0.5038, 0.5094, 0.9942], ["Ca", "1a", 0.6241, 0.2567, 0.1229], ["Ca", "1a", 0.7496, 0.3835, 0.8741], ["Y", "1a", 0.1294, 0.0085, 0.3712], ["Y", "1a", 0.4947, 0.8836, 0.1221], ["Y", "1a", 0.6224, 0.7537, 0.621], ["Y", "1a", 0.742, 0.2578, 0.4937], ["Fe", "1a", -0.0011, 0.5065, 0.4953], ["Fe", "1a", 0.1224, 0.257, 0.6206], ["Fe", "1a", 0.1239, 0.7579, 0.1207], ["Fe", "1a", 0.2485, 0.8841, 0.8733], ["Fe", "1a", 0.3754, 0.1289, 0.2509], ["Fe", "1a", 0.4952, 0.0026, 0.4915], ["Fe", "1a", 0.4969, 0.3765, 0.6172], ["Fe", "1a", 0.6221, 0.0047, 0.873], ["Fe", "1a", 0.6236, 0.5002, 0.3716], ["Fe", "1a", 0.7476, 0.7568, 0.9975], ["Fe", "1a", 0.7509, 0.8831, 0.3738], ["Fe", "1a", 0.9975, 0.3804, 0.1207], ["Sn", "1a", 0.2502, 0.2569, 0.001], ["Sn", "1a", 0.3734, 0.629, 0.7461], ["Sn", "1a", 0.3751, 0.6358, 0.2499], ["Sn", "1a", 0.3763, 0.1299, 0.7431], ["Sn", "1a", 0.8686, 0.1291, 0.7426], ["Sn", "1a", 0.8724, 0.6313, 0.2463], ["Sn", "1a", 0.8728, 0.1295, 0.2448], ["Sn", "1a", 0.8726, 0.6308, 0.7481], ["O", "1a", 0.049, 0.1004, 0.8376], ["O", "1a", 0.0513, 0.8339, 0.8296], ["O", "1a", 0.0765, 0.2052, 0.4226], ["O", "1a", 0.0772, 0.7586, 0.272], ["O", "1a", 0.1719, 0.1081, 0.6215], ["O", "1a", 0.1744, 0.9546, 0.1733], ["O", "1a", 0.1938, 0.5469, 0.5429], ["O", "1a", 0.194, 0.5337, 0.2683], ["O", "1a", 0.2526, 0.2128, 0.1577], ["O", "1a", 0.2544, 0.9299, 0.7241], ["O", "1a", 0.2755, 0.4506, 0.7704], ["O", "1a", 0.2836, 0.7219, 0.1277], ["O", "1a", 0.2948, 0.4587, 0.0422], ["O", "1a", 0.2972, 0.7337, 0.8735], ["O", "1a", 0.3423, 0.0063, 0.5334], ["O", "1a", 0.3468, 0.2206, 0.4263], ["O", "1a", 0.3936, 0.0297, 0.071], ["O", "1a", 0.4053, 0.2546, 0.9519], ["O", "1a", 0.4621, 0.5371, 0.6249], ["O", "1a", 0.4618, 0.8116, 0.4588], ["O", "1a", 0.4749, 0.5536, 0.3709], ["O", "1a", 0.475, 0.8072, 0.7209], ["O", "1a", 0.496, 0.3345, 0.7696], ["O", "1a", 0.4992, 0.0472, 0.3417], ["O", "1a", 0.553, 0.72, 0.9565], ["O", "1a", 0.5528, 0.7372, 0.2233], ["O", "1a", 0.5792, 0.1538, 0.866], ["O", "1a", 0.5786, 0.3071, 0.334], ["O", "1a", 0.6632, 0.0422, 0.0676], ["O", "1a", 0.6682, 0.5115, 0.224], ["O", "1a", 0.6914, 0.1557, 0.6406], ["O", "1a", 0.6942, 0.4209, 0.6579], ["O", "1a", 0.7455, 0.0339, 0.327], ["O", "1a", 0.7521, 0.6079, 0.0421], ["O", "1a", 0.7687, 0.0015, 0.8195], ["O", "1a", 0.7699, 0.6551, 0.5692], ["O", "1a", 0.7833, 0.7513, 0.8392], ["O", "1a", 0.7856, 0.9207, 0.5662], ["O", "1a", 0.8474, 0.307, 0.3488], ["O", "1a", 0.8494, 0.4276, 0.127], ["O", "1a", 0.903, 0.8418, 0.3684], ["O", "1a", 0.9025, 0.9501, 0.1542], ["O", "1a", 0.9492, 0.5038, 0.6438], ["O", "1a", 0.957, 0.3311, 0.9242], ["O", "1a", 0.9622, 0.248, 0.6547], ["O", "1a", 0.9705, 0.607, 0.9266], ["O", "1a", 0.9909, 0.2252, 0.161], ["O", "1a", 0.9934, 0.6558, 0.4509]], "relaxed_in": "r²SCAN+U (U = 2.5 eV on Fe)", "starting_structure": "a calculated one from the Materials Project"}, "values": {"sites": {"Ca1": {"Vzz_1e21_V_per_m2": 1.64, "asymmetry": 0.16, "isotope": "43Ca", "quadrupole_coupling_size_MHz": 1.62, "highest_NQR_line_MHz": 0.345}, "Ca2": {"Vzz_1e21_V_per_m2": 1.76, "asymmetry": 0.5, "isotope": "43Ca", "quadrupole_coupling_size_MHz": 1.74, "highest_NQR_line_MHz": 0.363}, "Ca3": {"Vzz_1e21_V_per_m2": -1.75, "asymmetry": 0.82, "isotope": "43Ca", "quadrupole_coupling_size_MHz": 1.73, "highest_NQR_line_MHz": 0.344}, "Ca4": {"Vzz_1e21_V_per_m2": 1.81, "asymmetry": 0.65, "isotope": "43Ca", "quadrupole_coupling_size_MHz": 1.78, "highest_NQR_line_MHz": 0.365}, "Ca5": {"Vzz_1e21_V_per_m2": 1.48, "asymmetry": 0.34, "isotope": "43Ca", "quadrupole_coupling_size_MHz": 1.46, "highest_NQR_line_MHz": 0.31}, "Ca6": {"Vzz_1e21_V_per_m2": 1.83, "asymmetry": 0.71, "isotope": "43Ca", "quadrupole_coupling_size_MHz": 1.8, "highest_NQR_line_MHz": 0.366}, "Ca7": {"Vzz_1e21_V_per_m2": 1.49, "asymmetry": 0.47, "isotope": "43Ca", "quadrupole_coupling_size_MHz": 1.47, "highest_NQR_line_MHz": 0.307}, "Ca8": {"Vzz_1e21_V_per_m2": 1.57, "asymmetry": 0.85, "isotope": "43Ca", "quadrupole_coupling_size_MHz": 1.54, "highest_NQR_line_MHz": 0.305}, "Y1": {"Vzz_1e21_V_per_m2": -4.76, "asymmetry": 0.74}, "Y2": {"Vzz_1e21_V_per_m2": -4.41, "asymmetry": 0.82}, "Y3": {"Vzz_1e21_V_per_m2": -5.36, "asymmetry": 0.69}, "Y4": {"Vzz_1e21_V_per_m2": -4.48, "asymmetry": 0.9}, "Fe1": {"Vzz_1e21_V_per_m2": -5.3, "asymmetry": 0.77}, "Fe2": {"Vzz_1e21_V_per_m2": -5.15, "asymmetry": 0.63}, "Fe3": {"Vzz_1e21_V_per_m2": -5.53, "asymmetry": 0.33}, "Fe4": {"Vzz_1e21_V_per_m2": -5.18, "asymmetry": 0.42}, "Fe5": {"Vzz_1e21_V_per_m2": -2.11, "asymmetry": 0.92}, "Fe6": {"Vzz_1e21_V_per_m2": -5.75, "asymmetry": 0.36}, "Fe7": {"Vzz_1e21_V_per_m2": -4.51, "asymmetry": 0.4}, "Fe8": {"Vzz_1e21_V_per_m2": -5.43, "asymmetry": 0.73}, "Fe9": {"Vzz_1e21_V_per_m2": 5.21, "asymmetry": 0.91}, "Fe10": {"Vzz_1e21_V_per_m2": -4.43, "asymmetry": 0.31}, "Fe11": {"Vzz_1e21_V_per_m2": -5.61, "asymmetry": 0.67}, "Fe12": {"Vzz_1e21_V_per_m2": -3.89, "asymmetry": 0.1}, "Sn1": {"Vzz_1e21_V_per_m2": -9.51, "asymmetry": 0.35}, "Sn2": {"Vzz_1e21_V_per_m2": 3.31, "asymmetry": 0.91}, "Sn3": {"Vzz_1e21_V_per_m2": -4.05, "asymmetry": 0.77}, "Sn4": {"Vzz_1e21_V_per_m2": 5.27, "asymmetry": 0.57}, "Sn5": {"Vzz_1e21_V_per_m2": -3.92, "asymmetry": 0.88}, "Sn6": {"Vzz_1e21_V_per_m2": -2.58, "asymmetry": 0.94}, "Sn7": {"Vzz_1e21_V_per_m2": -3.71, "asymmetry": 0.25}, "Sn8": {"Vzz_1e21_V_per_m2": 3.66, "asymmetry": 0.81}, "O1": {"Vzz_1e21_V_per_m2": 8.66, "asymmetry": 0.56, "Vzz_axis": "at 15° to its shortest bond (to Sn)", "isotope": "17O", "quadrupole_coupling_size_MHz": 5.36, "highest_NQR_line_MHz": 1.53}, "O2": {"Vzz_1e21_V_per_m2": 5.73, "asymmetry": 0.51, "Vzz_axis": "towards a neighbouring Sn", "isotope": "17O", "quadrupole_coupling_size_MHz": 3.55, "highest_NQR_line_MHz": 1.02}, "O3": {"Vzz_1e21_V_per_m2": 4.74, "asymmetry": 0.51, "Vzz_axis": "at 40° to its shortest bond (to Fe)", "isotope": "17O", "quadrupole_coupling_size_MHz": 2.93, "highest_NQR_line_MHz": 0.84}, "O4": {"Vzz_1e21_V_per_m2": 4.97, "asymmetry": 0.42, "Vzz_axis": "at 37° to its shortest bond (to Fe)", "isotope": "17O", "quadrupole_coupling_size_MHz": 3.07, "highest_NQR_line_MHz": 0.893}, "O5": {"Vzz_1e21_V_per_m2": 4.89, "asymmetry": 0.35, "Vzz_axis": "at 36° to its shortest bond (to Fe)", "isotope": "17O", "quadrupole_coupling_size_MHz": 3.03, "highest_NQR_line_MHz": 0.887}, "O6": {"Vzz_1e21_V_per_m2": 3.57, "asymmetry": 0.5, "Vzz_axis": "at 28° to its shortest bond (to Fe)", "isotope": "17O", "quadrupole_coupling_size_MHz": 2.21, "highest_NQR_line_MHz": 0.634}, "O7": {"Vzz_1e21_V_per_m2": 5.6, "asymmetry": 0.53, "Vzz_axis": "at 39° to its shortest bond (to Fe)", "isotope": "17O", "quadrupole_coupling_size_MHz": 3.47, "highest_NQR_line_MHz": 0.991}, "O8": {"Vzz_1e21_V_per_m2": 5.89, "asymmetry": 0.45, "Vzz_axis": "towards a neighbouring Sn", "isotope": "17O", "quadrupole_coupling_size_MHz": 3.64, "highest_NQR_line_MHz": 1.05}, "O9": {"Vzz_1e21_V_per_m2": 9.33, "asymmetry": 0.31, "Vzz_axis": "towards a neighbouring Sn", "isotope": "17O", "quadrupole_coupling_size_MHz": 5.78, "highest_NQR_line_MHz": 1.7}, "O10": {"Vzz_1e21_V_per_m2": 5.61, "asymmetry": 0.51, "Vzz_axis": "at 37° to its shortest bond (to Fe)", "isotope": "17O", "quadrupole_coupling_size_MHz": 3.47, "highest_NQR_line_MHz": 0.996}, "O11": {"Vzz_1e21_V_per_m2": 5.72, "asymmetry": 0.51, "Vzz_axis": "at 39° to its shortest bond (to Fe)", "isotope": "17O", "quadrupole_coupling_size_MHz": 3.54, "highest_NQR_line_MHz": 1.02}, "O12": {"Vzz_1e21_V_per_m2": 4.92, "asymmetry": 0.77, "Vzz_axis": "towards a neighbouring Sn", "isotope": "17O", "quadrupole_coupling_size_MHz": 3.05, "highest_NQR_line_MHz": 0.836}, "O13": {"Vzz_1e21_V_per_m2": 8.52, "asymmetry": 0.64, "Vzz_axis": "at 14° to its shortest bond (to Sn)", "isotope": "17O", "quadrupole_coupling_size_MHz": 5.27, "highest_NQR_line_MHz": 1.48}, "O14": {"Vzz_1e21_V_per_m2": 4.85, "asymmetry": 0.43, "Vzz_axis": "at 37° to its shortest bond (to Fe)", "isotope": "17O", "quadrupole_coupling_size_MHz": 3.0, "highest_NQR_line_MHz": 0.87}, "O15": {"Vzz_1e21_V_per_m2": 4.81, "asymmetry": 0.89, "Vzz_axis": "at 43° to its shortest bond (to Fe)", "isotope": "17O", "quadrupole_coupling_size_MHz": 2.97, "highest_NQR_line_MHz": 0.801}, "O16": {"Vzz_1e21_V_per_m2": 3.42, "asymmetry": 0.84, "Vzz_axis": "at 29° to its shortest bond (to Fe)", "isotope": "17O", "quadrupole_coupling_size_MHz": 2.11, "highest_NQR_line_MHz": 0.574}, "O17": {"Vzz_1e21_V_per_m2": 3.47, "asymmetry": 0.24, "Vzz_axis": "at 26° to its shortest bond (to Fe)", "isotope": "17O", "quadrupole_coupling_size_MHz": 2.15, "highest_NQR_line_MHz": 0.637}, "O18": {"Vzz_1e21_V_per_m2": 8.61, "asymmetry": 0.58, "Vzz_axis": "at 14° to its shortest bond (to Sn)", "isotope": "17O", "quadrupole_coupling_size_MHz": 5.33, "highest_NQR_line_MHz": 1.51}, "O19": {"Vzz_1e21_V_per_m2": 4.98, "asymmetry": 0.87, "Vzz_axis": "towards a neighbouring Sn", "isotope": "17O", "quadrupole_coupling_size_MHz": 3.08, "highest_NQR_line_MHz": 0.832}, "O20": {"Vzz_1e21_V_per_m2": -4.6, "asymmetry": 0.98, "isotope": "17O", "quadrupole_coupling_size_MHz": 2.85, "highest_NQR_line_MHz": 0.756}, "O21": {"Vzz_1e21_V_per_m2": 5.0, "asymmetry": 0.37, "Vzz_axis": "towards a neighbouring Sn", "isotope": "17O", "quadrupole_coupling_size_MHz": 3.1, "highest_NQR_line_MHz": 0.906}, "O22": {"Vzz_1e21_V_per_m2": 4.76, "asymmetry": 0.45, "Vzz_axis": "at 37° to its shortest bond (to Fe)", "isotope": "17O", "quadrupole_coupling_size_MHz": 2.95, "highest_NQR_line_MHz": 0.853}, "O23": {"Vzz_1e21_V_per_m2": 5.66, "asymmetry": 0.59, "Vzz_axis": "at 41° to its shortest bond (to Fe)", "isotope": "17O", "quadrupole_coupling_size_MHz": 3.5, "highest_NQR_line_MHz": 0.992}, "O24": {"Vzz_1e21_V_per_m2": 3.1, "asymmetry": 0.75, "Vzz_axis": "at 27° to its shortest bond (to Fe)", "isotope": "17O", "quadrupole_coupling_size_MHz": 1.92, "highest_NQR_line_MHz": 0.53}, "O25": {"Vzz_1e21_V_per_m2": 4.91, "asymmetry": 0.92, "Vzz_axis": "towards a neighbouring Sn", "isotope": "17O", "quadrupole_coupling_size_MHz": 3.04, "highest_NQR_line_MHz": 0.815}, "O26": {"Vzz_1e21_V_per_m2": 5.01, "asymmetry": 0.43, "Vzz_axis": "at 39° to its shortest bond (to Fe)", "isotope": "17O", "quadrupole_coupling_size_MHz": 3.1, "highest_NQR_line_MHz": 0.899}, "O27": {"Vzz_1e21_V_per_m2": 5.43, "asymmetry": 0.52, "Vzz_axis": "at 40° to its shortest bond (to Fe)", "isotope": "17O", "quadrupole_coupling_size_MHz": 3.36, "highest_NQR_line_MHz": 0.963}, "O28": {"Vzz_1e21_V_per_m2": 3.61, "asymmetry": 0.9, "Vzz_axis": "at 27° to its shortest bond (to Fe)", "isotope": "17O", "quadrupole_coupling_size_MHz": 2.23, "highest_NQR_line_MHz": 0.601}, "O29": {"Vzz_1e21_V_per_m2": 4.92, "asymmetry": 0.88, "Vzz_axis": "towards a neighbouring Sn", "isotope": "17O", "quadrupole_coupling_size_MHz": 3.05, "highest_NQR_line_MHz": 0.822}, "O30": {"Vzz_1e21_V_per_m2": 5.69, "asymmetry": 0.53, "Vzz_axis": "at 38° to its shortest bond (to Fe)", "isotope": "17O", "quadrupole_coupling_size_MHz": 3.52, "highest_NQR_line_MHz": 1.01}, "O31": {"Vzz_1e21_V_per_m2": 5.04, "asymmetry": 0.47, "Vzz_axis": "at 39° to its shortest bond (to Fe)", "isotope": "17O", "quadrupole_coupling_size_MHz": 3.12, "highest_NQR_line_MHz": 0.9}, "O32": {"Vzz_1e21_V_per_m2": 4.97, "asymmetry": 0.84, "Vzz_axis": "towards a neighbouring Sn", "isotope": "17O", "quadrupole_coupling_size_MHz": 3.08, "highest_NQR_line_MHz": 0.836}, "O33": {"Vzz_1e21_V_per_m2": 4.08, "asymmetry": 0.73, "Vzz_axis": "at 42° to its shortest bond (to Fe)", "isotope": "17O", "quadrupole_coupling_size_MHz": 2.52, "highest_NQR_line_MHz": 0.698}, "O34": {"Vzz_1e21_V_per_m2": 5.62, "asymmetry": 0.54, "Vzz_axis": "at 38° to its shortest bond (to Fe)", "isotope": "17O", "quadrupole_coupling_size_MHz": 3.48, "highest_NQR_line_MHz": 0.994}, "O35": {"Vzz_1e21_V_per_m2": 5.02, "asymmetry": 0.44, "Vzz_axis": "at 40° to its shortest bond (to Fe)", "isotope": "17O", "quadrupole_coupling_size_MHz": 3.11, "highest_NQR_line_MHz": 0.9}, "O36": {"Vzz_1e21_V_per_m2": 4.62, "asymmetry": 0.47, "Vzz_axis": "at 38° to its shortest bond (to Fe)", "isotope": "17O", "quadrupole_coupling_size_MHz": 2.86, "highest_NQR_line_MHz": 0.826}, "O37": {"Vzz_1e21_V_per_m2": 4.85, "asymmetry": 0.86, "Vzz_axis": "at 42° to its shortest bond (to Fe)", "isotope": "17O", "quadrupole_coupling_size_MHz": 3.0, "highest_NQR_line_MHz": 0.812}, "O38": {"Vzz_1e21_V_per_m2": 4.92, "asymmetry": 0.91, "Vzz_axis": "towards a neighbouring Sn", "isotope": "17O", "quadrupole_coupling_size_MHz": 3.04, "highest_NQR_line_MHz": 0.818}, "O39": {"Vzz_1e21_V_per_m2": 4.88, "asymmetry": 0.48, "Vzz_axis": "at 39° to its shortest bond (to Fe)", "isotope": "17O", "quadrupole_coupling_size_MHz": 3.02, "highest_NQR_line_MHz": 0.87}, "O40": {"Vzz_1e21_V_per_m2": 5.42, "asymmetry": 0.55, "Vzz_axis": "at 38° to its shortest bond (to Fe)", "isotope": "17O", "quadrupole_coupling_size_MHz": 3.36, "highest_NQR_line_MHz": 0.957}, "O41": {"Vzz_1e21_V_per_m2": 4.72, "asymmetry": 0.95, "Vzz_axis": "at 42° to its shortest bond (to Fe)", "isotope": "17O", "quadrupole_coupling_size_MHz": 2.92, "highest_NQR_line_MHz": 0.779}, "O42": {"Vzz_1e21_V_per_m2": 4.81, "asymmetry": 0.92, "Vzz_axis": "towards a neighbouring Sn", "isotope": "17O", "quadrupole_coupling_size_MHz": 2.97, "highest_NQR_line_MHz": 0.797}, "O43": {"Vzz_1e21_V_per_m2": 4.64, "asymmetry": 0.43, "Vzz_axis": "at 37° to its shortest bond (to Fe)", "isotope": "17O", "quadrupole_coupling_size_MHz": 2.87, "highest_NQR_line_MHz": 0.833}, "O44": {"Vzz_1e21_V_per_m2": 5.85, "asymmetry": 0.42, "Vzz_axis": "towards a neighbouring Sn", "isotope": "17O", "quadrupole_coupling_size_MHz": 3.62, "highest_NQR_line_MHz": 1.05}, "O45": {"Vzz_1e21_V_per_m2": 4.84, "asymmetry": 0.85, "Vzz_axis": "towards a neighbouring Sn", "isotope": "17O", "quadrupole_coupling_size_MHz": 2.99, "highest_NQR_line_MHz": 0.812}, "O46": {"Vzz_1e21_V_per_m2": 5.57, "asymmetry": 0.55, "Vzz_axis": "at 40° to its shortest bond (to Fe)", "isotope": "17O", "quadrupole_coupling_size_MHz": 3.45, "highest_NQR_line_MHz": 0.983}, "O47": {"Vzz_1e21_V_per_m2": 5.75, "asymmetry": 0.49, "Vzz_axis": "towards a neighbouring Sn", "isotope": "17O", "quadrupole_coupling_size_MHz": 3.56, "highest_NQR_line_MHz": 1.02}, "O48": {"Vzz_1e21_V_per_m2": 5.46, "asymmetry": 0.52, "Vzz_axis": "at 38° to its shortest bond (to Fe)", "isotope": "17O", "quadrupole_coupling_size_MHz": 3.38, "highest_NQR_line_MHz": 0.967}}}, "ground_state": {"method": "r²SCAN+U", "program": "dft", "energy_above_hull_meV_per_atom": 0, "magnetic_order": "ferrimagnetic"}, "notes_on_the_results": {"notes": ["By Löwdin's projections, O1's p orbital along the axis of Vzz holds 1.54 electrons, and the two across it 1.77 each on average; O18's p orbital along the axis of Vzz holds 1.55 electrons, and the two across it 1.77 each on average; O9's p orbital along the axis of Vzz holds 1.55 electrons, and the two across it 1.78 each on average. These counts move charge from anions to cations, so they compare only between sites with like neighbours, and to about 0.03 electron. In our tests such counts followed large changes of a gradient, but not always those of about 10%.", "Where the asymmetry is near 1, Vzz's sign and axis say little."]}, "run_times": {"this_property": ["r²SCAN+U single point with electric field gradients (80 atoms, 48 k-points, spin-polarised): 55 min on 16 vCPUs (Intel Xeon).", "r²SCAN+U single point (80 atoms, 48 k-points, spin-polarised): 12 min on 32 vCPUs (Intel Xeon).", "Together these used 21 vCPU-hours."]}}